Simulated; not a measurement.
{"formula": "PtAg6Au8", "space_group": "R-3", "property": "optical response and colour of a metal", "method": {"name": "r²SCAN", "program": "dft", "known_error": "In our tests on 21 metals, its reflectance near 633 nm missed the measured one by 4 percentage points in the median, but by 19 to 28 in copper, TiN and AuAl₂, and in an earlier test by 38 in VN."}, "notes": ["The spectrum is that of independent particles, without local fields or spin–orbit coupling. The free electrons' damping isn't calculated, but taken as 0.1 eV. The transitions between bands are smeared by 0.1 eV, and their lifetimes, which would smooth peaks and dips, are left out.", "A reflectance is a flat surface's at normal incidence, and the colour is that of its mirror reflection in daylight. They and ε are means over polarisations. The film is free-standing and has that mean ε, and the sunlight is AM1.5G. The sphere is far smaller than the wavelength, and a value for a range is a mean over photon energy.", "r²SCAN puts the filled d bands of Ag and Au too high, so any transitions from them begin too low, in a true metal by some tenths of an eV.", "The lowest plasmon is taken as the first energy at which ε₁ rises through zero with an ε₂ under 2, or under 5 if that zero is sharp."], "values": {"unscreened_plasma_energy_of_free_electrons_eV": 5.52, "least_unscreened_plasma_energy_over_polarisations_eV": 5.23, "polarisation_of_plasmon_and_onset": "none, as they are those of the mean ε", "lowest_plasmon_eV": null, "interband_onset_eV": null, "reflectance_percent": {"450 nm": 49, "550 nm": 62, "633 nm": 69, "650 nm": 70}, "permittivity_at_633_nm": {"ε1": -10, "ε2": 9.9}, "interband_ε2": {"0.5 eV": 167, "0.75 eV": 58, "1 eV": 25, "1.25 eV": 13, "1.5 eV": 10, "2 eV": 9.3, "3 eV": 8.1, "5 eV": 3.8}, "plasmonic_quality_−ε1/ε2_at_633_nm": 1.0, "colour_CIELAB": {"L*": 83, "a*": 2, "b*": 11, "C*": 12}, "sunlight_absorbed_by_an_opaque_piece_percent": 27, "daylight_through_a_10_nm_film_percent": 40, "width_of_hyperbolic_range_eV": 0.0, "absorption_of_a_small_sphere_in_water_um2_per_um3": {"400 to 700 nm": 28, "700 to 1350 nm": 3.2}, "mean_interband_ε2_from_800_to_2500_nm": 42}, "structure": {"cell": {"a": 7.224, "c": 17.584}, "sites": [["Pt", "3a", 0, 0, 0], ["Ag", "18f", 0.0206, 0.2448, 0.7081], ["Au", "6c", 0, 0, 0.4195], ["Au", "18f", 0.0545, 0.8027, 0.1326]], "relaxed_in": "r²SCAN", "starting_structure": "a calculated one from the Alexandria database"}, "ground_state": {"method": "r²SCAN", "program": "dft", "energy_above_hull_meV_per_atom": 64, "magnetic_order": "none"}, "notes_on_the_results": {"notes": ["The free electrons' plasma energy is 5.52 eV (5.7 across c and 5.2 along c). The mean ε₁ first rises through zero at 5.54 eV, but with an ε₂ of 3.6 that is too damped to count as a plasmon. With such a loss a zero counts only if its width is under a fifth of its energy, and this one's width is more than that energy. The mean ε has no plasmon up to 24 eV.", "The mean ε₂ of the transitions between bands is already over 1 at 0.3 eV, the lowest energy that is looked at, so no onset is given.", "At 633 nm, depending on the polarisation, it reflects 70% across c and 66% along c, a contrast of 4 points.", "Between 0.5 and 5 eV, a small sphere of it in water absorbs with its most prominent peak at 4.88 eV, where its cross-section for each volume is 93 μm² per μm³ and ε is −1.3 + 4.1i for the polarisation that absorbs most. The sphere's plasmon needs ε₁ near −3.5 and a small ε₂.", "From 5.47 eV to 5.58 eV, ε₁ is negative for one polarisation and positive for another. But to count as hyperbolic it has to be larger in size than ε₂ in both, and no such range is 0.05 eV wide. Within that stretch it comes nearest at 5.52 eV, where ε is −0.04 + 3.6i across c and 0.05 + 3.7i along c."]}, "run_times": {"this_property": ["r²SCAN single point with independent-particle optics (15 atoms, 6×6×6 k-mesh, 227 bands, k·p interpolation between the k-points): 34 s on 16 vCPUs (AMD EPYC)."]}}